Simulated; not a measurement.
{"formula": "InCrBr6", "space_group": "C2", "property": "magnetic ground state among collinear orders", "method": {"name": "r²SCAN+U+rVV10 (U = 1 eV on Cr)", "program": "dft", "known_error": "On oxides and halides with a U in our tests, it told rightly whether a magnet has a net moment or is an antiferromagnet in 158 of 184, missed measured ordered moments by 0.3 μB on average, and gave an order to 10 of 11 that really have none. Its competing phases and elements may have used any of our builds. Put on one zero, their energies agreed within 0.13 meV per atom in nine of ten, but about one magnetic run in fifty ended in another state."}, "notes": ["The moments are spins alone, and a site's is that within a sphere whose radius is about 0.4 of its atom's shortest bond.", "A label such as Br1 counts that element's sites, in the structure's order.", "In our tests on five chlorides and bromides, the gap in r²SCAN with a U was up to 1.5 eV too narrow."], "caution": "Some of these results are doubtful; see the notes after them.", "structure": {"cell": {"a": 6.56, "b": 11.345, "c": 6.57, "beta": 108.96}, "sites": [["In", "2a", 0, 0, 0], ["Cr", "2a", 0, 0.6669, 0], ["Br", "4c", 0.2268, 0.8242, 0.2419], ["Br", "4c", 0.2345, 0.664, 0.7632], ["Br", "4c", 0.2379, 0.5129, 0.2396]], "relaxed_in": "r²SCAN+U+rVV10 (U = 1 eV on Cr)", "starting_structure": "a calculated one from the Open Quantum Materials Database"}, "values": {"magnetic_order": "antiferromagnetic", "kind_of_order_is_decided_in_this_method": true, "net_moment_μB_per_formula_unit": 0.0, "site_moments_μB": {"Cr": [2.9, -2.9], "Br1": [0.03, -0.03], "Br2": [0.03, -0.03], "Br3": [0.03, -0.03]}, "list_of_orders": [{"order": "the ground state's order (spins opposed in half of the Cr–Cr pairs at 6.56 Å)", "energy_meV_per_magnetic_atom": -1.3}, {"order": "spins opposed in 3/4 of the Cr–Cr pairs at 6.56 Å", "energy_meV_per_magnetic_atom": -0.8}, {"order": "parallel spins", "energy_meV_per_magnetic_atom": 0}, {"order": "spins opposed in 1/4 of the Cr–Cr pairs at 6.56 Å", "energy_meV_per_magnetic_atom": 0.3}]}, "ground_state": {"method": "r²SCAN+U+rVV10", "program": "dft", "energy_above_hull_meV_per_atom": 7}, "notes_on_the_results": {"notes": ["By their coarse meshes of k-points, the list's energies can be several meV off.", "Spins are opposed in half of the Cr–Cr pairs at 6.56 Å and in all at 7.63 Å. The spins form alternating (110) layers, 5.4 Å apart. With its spins parallel, the net moment is 3.00 μB per formula unit, which counts the spin outside the spheres too.", "This is the lowest state found from seven collinear starts. The list's distances and energies, per Cr, are from rougher runs with fewer k-points, on the structure relaxed from parallel spins. With the full k-points, and relaxed only where that promised a gain, this state lies 1.2 meV per Cr below parallel spins. Relaxing this order promised next to no gain, so its structure is the one to which the parallel start relaxed. The list leaves out the state without moments, which lies at +3216."]}}